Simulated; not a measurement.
{"formula": "Y3InS", "space_group": "Pnma", "property": "relaxed structure and formation energy", "method": {"name": "r²SCAN+rVV10", "program": "dft", "known_error": "On compounds with a large volume per atom in our tests, it missed measured formation enthalpies by 0.06 eV per atom and volumes by 1.7% on average. Its competing phases and elements may have used any of our builds. Put on one zero, their energies agreed within 0.13 meV per atom in nine of ten, but about one magnetic run in fifty ended in another state."}, "notes": ["A learned potential took the relaxation's first steps, and DFT finished it. No distortion of lower symmetry was looked for, except any that an order of spins or orbitals brings, so the crystal may be unstable against one.", "In our tests the cohesive energies of 22 transition metals missed by 0.4 eV per atom on average, and a compound carries its elements' errors in proportion.", "The states at the Fermi level are averaged over about 0.1 eV.", "A label such as Y1 counts that element's sites, in the structure's order.", "The formation energy is relative to hcp Y (ferromagnetic in r²SCAN+rVV10, unlike the real metal; the moments lower that metal by about 40 meV per Y atom), fcc In and orthorhombic S₈."], "structure": {"cell": {"a": 8.992, "b": 3.91, "c": 14.748}, "sites": [["Y", "4c", 0.03, 0.25, 0.1126], ["Y", "4c", 0.1639, 0.25, 0.5089], ["Y", "4c", 0.293, 0.25, 0.785], ["In", "4c", 0.4293, 0.25, 0.1719], ["S", "4c", 0.1567, 0.25, 0.9459]], "relaxed_in": "r²SCAN+rVV10", "before_relaxation": {"source": "a calculated one from the Alexandria database", "space_group": "Pnma", "cell": {"a": 9.029, "b": 3.931, "c": 14.852}, "sites": [["Y", "4c", 0.0304, 0.25, 0.1118], ["Y", "4c", 0.1655, 0.25, 0.5095], ["Y", "4c", 0.2913, 0.25, 0.7844], ["In", "4c", 0.4306, 0.25, 0.1718], ["S", "4c", 0.1577, 0.25, 0.9454]]}}, "values": {"formation_energy_eV_per_atom": -1.246, "energy_above_hull_meV_per_atom": 10, "cohesive_energy_eV_per_atom": 5.0, "band_gap_eV": 0.0, "states_at_fermi_level_per_eV_per_atom": 0.48, "unenhanced_sommerfeld_coefficient_mJ_per_K2_per_mol_of_atoms": 1.13, "density_g_per_cm3": 5.3, "volume_Å3_per_atom": 25.93, "magnetic_order": "antiferromagnetic", "kind_of_order_is_decided_in_this_method": true, "net_moment_μB_per_formula_unit": 0.0, "dimensions_of_bonding": 3, "is_polar": false, "nearest_neighbours_Å": {"Y–S": 2.67, "Y–In": 3.21}, "neighbours": {"Y1": "3 S (1 at 2.71 and 2 at 2.72 Å), 2 In at 3.30 and 3.70 Å and 11 Y at 3.58 to 3.91 Å", "Y2": "2 S at 2.70 Å (93° apart), 3 In (2 at 3.21 and 1 at 3.40 Å) and 2 Y at 3.55 Å", "Y3": "1 S at 2.67 Å, 4 In (2 at 3.23 and 2 at 3.26 Å) and 2 Y at 3.58 Å", "In": "9 Y at 3.21 to 3.70 Å", "S": "6 Y at 2.67 to 2.72 Å [SY₆ octahedron, angles 87 to 93°]"}, "shortest_distances_of_other_pairs_Å": {"In–In": 3.91}, "lowest_mixture_of_other_formulas": [{"formula": "Y4InS2", "space_group": "Cmcm", "share_of_atoms": 0.7, "formation_energy_eV_per_atom": -1.557, "structure_is_from": "Alexandria"}, {"formula": "Y2In", "space_group": "P6_3/mmc", "share_of_atoms": 0.3, "formation_energy_eV_per_atom": -0.504, "structure_is_from": "the Materials Project"}], "energy_above_that_mixture_meV_per_atom": -5}, "notes_on_the_results": {"notes": ["The hull is built from a list of measured and predicted phases of these elements, in the same method. Most of those were relaxed by a learned potential and then loosely by DFT, which in a few left the potential's cell as it was. Unlike the crystal, the competing phases and elements weren't searched for opposed orders of spins that no one atom holds, which could lower some of them.", "Through its 3 S, Y1 shares edges with 3 Y, and corners with 9 Y (Y–S–Y 87 to 178°). Through its 2 S, Y2 shares an edge with 1 Y, and corners with 8 Y (Y–S–Y 87 to 178°). Through its 1 S, Y3 shares corners with 5 Y (Y–S–Y 90 to 178°). That count leaves out In.", "The crystal lies 10 meV per atom above another structure of this formula, one built by analogy with a form of Zr₃InS, in space group Cmcm. That structure has a formation energy of −1.256 eV per atom and 26.2 Å³ per atom, and is listed with 10 atoms in its primitive cell. On its own mesh of k-points, that structure's gap is zero in r²SCAN+rVV10 (a full calculation may find another magnetic order, and a gap that differs by about 1 eV).", "The relaxed crystal is itself among the listed phases, one from Alexandria.", "Each spin is spread over several atoms or lies between them. The spin density's absolute value adds up to 1.15 μB per formula unit, and the moments within atomic spheres, without their signs, to 0.32. The state that counts as parallel spins has a net moment of 0.95 μB per formula unit. DFT often gives a metal weak moments that the real one lacks, so this one's may not be real.", "Another opposed order of its spins, which wasn't relaxed, may lie as low, and would have somewhat different moments and bands."]}, "run_times": {"relaxation_and_ground_state": ["The learned potential PET-MAD, first guess at the structure, which DFT may not use (20 atoms): 16 s on 4 vCPUs (AMD EPYC).", "r²SCAN+rVV10 single point, 8 runs: from 16 s (20 atoms, 72 k-points, light settings) to 5.8 min (40 atoms, 36 k-points, spin-polarised, light settings) on 4 vCPUs, summing to 14 min.", "r²SCAN+rVV10 single point, 2 runs (20 atoms, spin-polarised): 13 s (72 k-points, light settings) and 86 s (168 k-points) on 16 vCPUs.", "r²SCAN+rVV10 single point (40 atoms, 36 k-points, spin-polarised, light settings): 6 s on one H100 GPU.", "r²SCAN+rVV10 relaxation (20 atoms, 72 k-points, spin-polarised, 6 steps): 61 s on 16 vCPUs (Intel Xeon).", "r²SCAN+rVV10 relaxation (20 atoms, 84 k-points, 5 steps): 4 s on one H100 GPU.", "r²SCAN+rVV10 single point, 30 runs (spin-polarised): from 13 s (20 atoms, 36 k-points, light settings) to 9.8 min (40 atoms, 84 k-points) on 16 vCPUs (Intel Xeon), summing to 56 min.", "r²SCAN+rVV10 relaxation (40 atoms, 117 k-points, spin-polarised, 4 steps): 8.9 min on 16 vCPUs (Intel Xeon).", "r²SCAN+rVV10 single point with band energies (40 atoms, 117 k-points, bands at 98 k-points, spin-polarised): 10 min on 16 vCPUs (Intel Xeon).", "Together these used 22 vCPU-hours and 10 s of an H100."]}}